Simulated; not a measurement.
{"formula": "TbZn2", "space_group": "Imma", "property": "electric field gradients and quadrupole couplings", "method": {"name": "r²SCAN", "program": "our DFT code", "known_error": "In our tests on 74 crystals, 83 quadrupole couplings of various elements lay typically 10% from the measured ones, and within 25% four times in five, though small ones can be far off."}, "notes": ["The gradients are for atoms at rest. Vzz is the tensor's principal value of largest size. A coupling is the size of eQVzz/h, for the isotope's tabulated quadrupole moment Q (Stone, IAEA, INDC(NDS)-0833, 2021).", "In our tests on five metals of lanthanides with 4f in the core, each relaxed in both codes, our DFT code's and VASP's gradients at atoms other than the lanthanide and Pt differed by up to a quarter, and small ones and their asymmetries by more.", "Any hyperfine field from the 4f moments of Tb is left out.", "The remaining notes are on the crystal's structure and ground state.", "Tb is calculated as trivalent, with its 4f electrons held in the core, so their moment and levels are left out. Its PAW file is pslibrary's, regenerated with an added f projector that was set by agreement with VASP."], "caution": "Some of these results are doubtful; see the notes after them.", "values": {"sites": {"Tb": {"Vzz_1e21_V_per_m2": null}, "Zn": {"Vzz_1e21_V_per_m2": 4.74, "asymmetry": 0.04, "Vzz_axis": "at 88° to its shortest bond (to Zn)", "isotope": "67Zn", "quadrupole_coupling_size_MHz": 14.0, "highest_NQR_line_MHz": 4.19}}}, "structure": {"cell": {"a": 4.442, "b": 7.115, "c": 7.497}, "sites": [["Tb", "4e", 0, 0.25, 0.0292], ["Zn", "8h", 0, 0.0446, 0.6659]], "relaxed_in": "r²SCAN", "starting_structure": "a measured one from the Crystallography Open Database"}, "ground_state": {"method": "r²SCAN", "program": "our DFT code", "energy_above_hull_meV_per_atom": 0, "magnetic_order_without_4f_moments": "none"}, "notes_on_the_results": {"notes": ["In 10²¹ V/m², Vzz comes out as −7.78 (asymmetry 0.93) at Tb. That isn't given as a value, since the 4f electrons are frozen as a round shell, which leaves out their own gradient.", "Among the atoms of Zn, Vzz lies along 2 different directions.", "Where the asymmetry is near 1, Vzz's sign and axis say little.", "The remaining notes are on the crystal's structure and ground state.", "Learned potentials relaxed some other structures of this formula and put them higher, and DFT didn't calculate them, so one may still be lower."]}, "run_times": {"this_property": ["Our DFT code, r²SCAN single point with electric field gradients, 2 runs (6 atoms): 13 s (2,048 k-points) and 18 s (3,600 k-points) on 16 vCPUs (AMD EPYC)."]}}